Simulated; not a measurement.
{"formula": "K2UCl8", "space_group": "C2/m", "property": "relaxed structure and formation energy", "method": {"name": "r²SCAN+rVV10", "program": "dft", "known_error": "On compounds of Pa to Cm in our tests, with or without rVV10, it missed over 50 measured formation enthalpies by 0.07 to 0.08 eV per atom and 147 volumes by 2.2% on average. Its competing phases and elements may have used any of our builds. Put on one zero, their energies agreed within 0.13 meV per atom in nine of ten, but about one magnetic run in fifty ended in another state."}, "notes": ["A learned potential took the relaxation's first steps, and DFT finished it. No distortion of lower symmetry was looked for, except any that an order of spins or orbitals brings, so the crystal may be unstable against one.", "The values with spin–orbit coupling rest on a further run, with no atom moved. All the others leave it out. With Pa to Cm we haven't tested the coupling's effect on the formation energy against measurement, and it can differ much between functionals and between programs.", "The hull is built from a list of measured and predicted phases of these elements, in the same method. Most of those were relaxed by a learned potential and then loosely by DFT, which in a few left the potential's cell as it was.", "In our tests the cohesive energies of Th to Cm missed by up to 1 eV per atom.", "A label such as Cl1 counts that element's sites, in the structure's order.", "The formation energy is relative to bcc K, α-U and Cl₂ molecules.", "Our list of phases has no other structure of this formula, so none was compared.", "In our tests against measurement, r²SCAN bound uranium's fluorides and chlorides too strongly, by 0.06 to 0.24 eV per atom, and most at its highest valences.", "Uranium has no stable isotope, so this crystal is radioactive.", "Where empty 5f levels set the gap, that in r²SCAN+rVV10 can be far narrower than a hybrid functional's, and we haven't tested it against measurement.", "With spin–orbit coupling a gap in r²SCAN+rVV10 is usually too narrow, so it needn't be nearer the real one than the gap without."], "caution": "Some of these results are doubtful; see the notes after them.", "values": {"formation_energy_eV_per_atom": -1.905, "energy_above_hull_meV_per_atom": 81, "cohesive_energy_eV_per_atom": 3.57, "band_gap_eV": 0.38, "gap_is_direct": false, "least_direct_gap_eV": 0.39, "density_g_per_cm3": 3.05, "volume_Å3_per_atom": 29.72, "magnetic_order": "none", "formation_energy_with_spin_orbit_eV_per_atom": -1.924, "band_gap_with_spin_orbit_eV": 0.28, "least_direct_gap_with_spin_orbit_eV": 0.3, "dimensions_of_bonding": 3, "is_polar": false, "nearest_neighbours_Å": {"U–Cl": 2.45, "K–Cl": 3.05}, "neighbours": {"K": "8 Cl at 3.05 to 3.47 Å", "U": "6 Cl (2 at 2.45 and 4 at 2.47 Å) [UCl₆ octahedron]", "Cl1": "4 K (2 at 3.05 and 2 at 3.10 Å)", "Cl2": "1 U at 2.45 Å", "Cl3": "1 U at 2.47 Å and 2 K at 3.46 and 3.47 Å"}, "lowest_mixture_of_other_formulas": [{"formula": "KUCl6", "space_group": "C2/c", "share_of_atoms": 0.727, "formation_energy_eV_per_atom": -2.124, "structure_is_by_analogy": true}, {"formula": "KCl3", "space_group": "Pnma", "share_of_atoms": 0.182, "formation_energy_eV_per_atom": -1.281, "structure_is_from": "our own calculations"}, {"formula": "KCl", "space_group": "Fm-3m", "share_of_atoms": 0.091, "formation_energy_eV_per_atom": -2.288, "structure_is_from": "the Materials Project"}], "energy_above_that_mixture_meV_per_atom": 81}, "structure": {"cell": {"a": 8.288, "b": 17.96, "c": 6.032, "beta": 133.26}, "sites": [["K", "4g", 0, 0.2571, 0], ["U", "2c", 0, 0, 0.5], ["Cl", "4h", 0, 0.2811, 0.5], ["Cl", "4i", 0.3183, 0, 0.5475], ["Cl", "8j", 0.1754, 0.0978, 0.8938]], "relaxed_in": "r²SCAN+rVV10", "before_relaxation": {"source": "a calculated one from the Alexandria database", "space_group": "P-1", "cell": {"a": 6.23, "b": 6.266, "c": 10.857, "alpha": 104.56, "beta": 105.23, "gamma": 90.93}, "sites": [["K", "2i", 0.2513, 0.752, 0.503], ["U", "1a", 0, 0, 0], ["Cl", "2i", 0.1221, 0.7358, 0.8244], ["Cl", "2i", 0.2658, 0.2656, 0.5338], ["Cl", "2i", 0.2692, 0.2913, 0.9988], ["Cl", "2i", 0.2873, 0.8931, 0.1754]]}}, "notes_on_the_results": {"notes": ["With a gap as narrow as this crystal's, r²SCAN+rVV10 can put the wrong valley lowest, as it does in Ge.", "The crystal's relaxation began in space group P-1 with 11 atoms in the primitive cell, and ended within 0.03 Å of the higher symmetry of space group C2/m.", "No lower state came from starting with parallel or opposed spins.", "The band gap is indirect, from a point near k = (0.33, 1, −0.12) to the zone-boundary point k = (0, 0, 0.5). The least direct gap lies at a point near k = (0.4, 1, −0.17). Here k is in the reciprocal axes of the conventional cell.", "Spin–orbit coupling changes the gap by at most a third, and on average narrows the direct gaps by under a third of the least one, so the bands are taken not to be inverted by it."]}, "run_times": {"relaxation_and_ground_state": ["The learned potential PET-OMat, first guess at the structure, which DFT may not use (11 atoms): 12 s on 4 vCPUs (Intel Xeon).", "r²SCAN+rVV10 single point, 14 runs: from 7 s (11 atoms, 90 k-points, light settings) to 32 s (11 atoms, 144 k-points) on 16 vCPUs (Intel Xeon), summing to 3.4 min.", "r²SCAN+rVV10 single point (11 atoms, 48 k-points): 14 s on 4 vCPUs (Intel Xeon).", "r²SCAN+rVV10 relaxation, 3 runs (11 atoms): from 31 s (72 k-points, 2 steps) to 4.5 min (72 k-points, 19 steps) on 16 vCPUs (Intel Xeon), summing to 5.8 min.", "r²SCAN+rVV10 single point with band energies, 2 runs (11 atoms, 96 k-points): 12 s (bands at 52 k-points) and 22 s (bands at 261 k-points) on 16 vCPUs (Intel Xeon).", "r²SCAN+rVV10+SOC single point with band energies, 2 runs (11 atoms, 48 k-points): 14 s (bands at 16 k-points) and 15 s (with a search for the band edges over many further k-points) on 16 vCPUs (Intel Xeon).", "Together these used 2.7 vCPU-hours."]}}